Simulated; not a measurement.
{"formula": "Li3Co3(PO4)4", "space_group": "P1", "property": "relaxed structure and formation energy", "method": {"name": "r²SCAN+U (U = 2.3 eV on Co)", "program": "dft", "known_error": "On oxides and halides with a U in our tests, it missed measured formation enthalpies by 0.03 eV per atom and volumes by 1% on average. Its competing phases and elements may have used any of our builds. Put on one zero, their energies agreed within 0.13 meV per atom in nine of ten, but about one magnetic run in fifty ended in another state."}, "notes": ["DFT took every step of the relaxation. No distortion of lower symmetry was looked for, except any that an order of spins or orbitals brings, so the crystal may be unstable against one.", "The hull is built from a list of measured and predicted phases of these elements, in the same method. Most of those were relaxed by a learned potential and then loosely by DFT, which in a few left the potential's cell as it was.", "The energies of the metals with a U, and of O₂, F₂ and Cl₂, each have a shift that is fitted to measured formation enthalpies.", "A label such as Li1 counts that element's sites, in the structure's order.", "The formation energy is relative to bcc Li, Co's fitted energy, black P (measured enthalpies usually start from red P or else from white P, which lies higher) and O₂'s fitted energy.", "In our tests on oxides, the gap in r²SCAN with a U missed measured ones by 0.5 eV on average, and was about as often too wide as too narrow.", "r²SCAN+U can choose the wrong magnetic order, or give one to a crystal that really has none."], "caution": "Some of these results are doubtful; see the notes after them.", "values": {"formation_energy_eV_per_atom": -2.132, "energy_above_hull_meV_per_atom": 43, "band_gap_eV": 1.02, "gap_is_direct": false, "least_direct_gap_eV": 1.11, "density_g_per_cm3": 3.26, "volume_Å3_per_atom": 11.31, "magnetic_order": "ferrimagnetic", "kind_of_order_is_decided_in_this_method": false, "net_moment_μB_per_formula_unit": 2.0, "dimensions_of_bonding": 3, "is_polar": true, "nearest_neighbours_Å": {"P–O": 1.47, "Li–O": 1.82, "Co–O": 1.85}, "neighbours": {"Li1, Li2 and Li3": "5 O at 1.82 to 2.22 Å", "Co1": "6 O (5 at 1.96 to 1.98 and 1 at 2.35 Å) [CoO₆ octahedron, uneven bonds, angles 84 to 97°]", "Co2": "5 O at 1.85 to 2.00 Å", "Co3": "6 O at 1.95 to 2.17 Å [CoO₆ octahedron, uneven bonds, angles 74 to 102°]", "P1, P2, P3 and P4": "4 O at 1.47 to 1.58 Å", "O1 and O3": "1 P at 1.47 to 1.49 Å and 2 Li at 1.82 to 1.92 Å", "O2, O6, O7, O8, O9, O12, O14 and O15": "1 P at 1.52 to 1.57 Å, 1 Co at 1.85 to 1.98 Å and 1 Li at 1.89 to 2.09 Å", "O4": "1 P at 1.58 Å and 2 Co at 1.89 and 2.35 Å", "O5 and O13": "1 P at 1.54 to 1.58 Å and 2 Co at 1.93 to 2.17 Å", "O10, O11 and O16": "1 P at 1.54 to 1.55 Å, 1 Co at 1.95 to 1.98 Å and 1 Li at 2.13 to 2.22 Å"}, "shortest_distances_of_other_pairs_Å": {"Li–Li": 2.69, "Li–Co": 2.81, "Co–Co": 3.16}, "lowest_mixture_of_other_formulas": [{"formula": "Li2Co3(P2O7)2", "space_group": "P2_1/c", "share_of_atoms": 0.663, "formation_energy_eV_per_atom": -2.275, "structure_is_from": "the Materials Project"}, {"formula": "LiCoPO4", "space_group": "Pnma", "share_of_atoms": 0.202, "formation_energy_eV_per_atom": -2.282, "structure_is_from": "the Materials Project"}, {"formula": "Li3PO4", "space_group": "Pmn2_1", "share_of_atoms": 0.077, "formation_energy_eV_per_atom": -2.662, "structure_is_from": "the Materials Project"}, {"formula": "O2", "share_of_atoms": 0.058}], "energy_above_that_mixture_meV_per_atom": 43, "lower_form_from_a_second_start": {"space_group": "P1", "cell": {"a": 4.997, "b": 7.56, "c": 7.972, "alpha": 89.2, "beta": 89.65, "gamma": 83.03}, "sites": [["Li", "1a", 0, 0, 0], ["Li", "1a", 0.1494, 0.793, 0.7384], ["Li", "1a", 0.6628, 0.2842, 0.5076], ["Co", "1a", 0.0708, 0.9113, 0.378], ["Co", "1a", 0.4939, 0.4968, 0.2322], ["Co", "1a", 0.5699, 0.3846, 0.8522], ["P", "1a", 0.0396, 0.5985, 0.0618], ["P", "1a", 0.1205, 0.1907, 0.6785], ["P", "1a", 0.5348, 0.0941, 0.1738], ["P", "1a", 0.6121, 0.698, 0.5621], ["O", "1a", -0.0061, 0.7544, 0.9474], ["O", "1a", 0.0206, 0.1461, 0.503], ["O", "1a", 0.1608, 0.0337, 0.7946], ["O", "1a", 0.1479, 0.6428, 0.2398], ["O", "1a", 0.2721, 0.4533, 0.0074], ["O", "1a", 0.2715, 0.0119, 0.1748], ["O", "1a", 0.3845, 0.8373, 0.4934], ["O", "1a", 0.3718, 0.29, 0.6662], ["O", "1a", 0.5044, 0.2558, 0.2947], ["O", "1a", 0.5149, 0.6331, 0.7321], ["O", "1a", 0.6308, 0.1518, 1.0015], ["O", "1a", 0.6482, 0.5383, 0.4395], ["O", "1a", 0.7803, 0.5053, 0.0806], ["O", "1a", 0.7615, 0.956, 0.2468], ["O", "1a", 0.8728, 0.7825, 0.5675], ["O", "1a", 0.8916, 0.3343, 0.7466]]}}, "structure": {"cell": {"a": 5.034, "b": 7.507, "c": 7.801, "alpha": 88.13, "beta": 89.48, "gamma": 86.64}, "sites": [["Li", "1a", 0, 0, 0], ["Li", "1a", 0.1823, 0.8163, 0.729], ["Li", "1a", 0.7035, 0.3043, 0.5025], ["Co", "1a", 0.0868, 0.9307, 0.3755], ["Co", "1a", 0.4622, 0.5068, 0.2315], ["Co", "1a", 0.5938, 0.4005, 0.8504], ["P", "1a", 0.0404, 0.6029, 0.061], ["P", "1a", 0.1357, 0.2132, 0.6709], ["P", "1a", 0.5536, 0.1063, 0.1684], ["P", "1a", 0.6225, 0.7143, 0.5559], ["O", "1a", 0.032, 0.7546, 0.9358], ["O", "1a", 0.0481, 0.1609, 0.4879], ["O", "1a", 0.1457, 0.0556, 0.7926], ["O", "1a", 0.1459, 0.6546, 0.2425], ["O", "1a", 0.2725, 0.4563, 0.027], ["O", "1a", 0.2838, 0.0194, 0.1748], ["O", "1a", 0.4076, 0.8587, 0.5095], ["O", "1a", 0.4093, 0.2967, 0.6612], ["O", "1a", 0.5398, 0.2632, 0.2914], ["O", "1a", 0.5506, 0.6392, 0.7365], ["O", "1a", 0.6281, 0.1743, 0.9863], ["O", "1a", 0.6358, 0.5594, 0.4293], ["O", "1a", 0.7726, 0.5148, 0.071], ["O", "1a", 0.7733, 0.9668, 0.2236], ["O", "1a", 0.8973, 0.7946, 0.5522], ["O", "1a", 0.9257, 0.3604, 0.7233]], "relaxed_in": "r²SCAN+U (U = 2.3 eV on Co)", "before_relaxation": {"source": "a calculated one from the Alexandria database", "space_group": "P1", "cell": {"a": 5.084, "b": 7.692, "c": 7.94, "alpha": 87.45, "beta": 89.19, "gamma": 86.9}, "sites": [["Li", "1a", 0, 0, 0], ["Li", "1a", 0.159, 0.8194, 0.7178], ["Li", "1a", 0.6921, 0.3131, 0.4948], ["Co", "1a", 0.074, 0.9421, 0.3726], ["Co", "1a", 0.4556, 0.51, 0.2182], ["Co", "1a", 0.582, 0.403, 0.8423], ["P", "1a", 0.0346, 0.6046, 0.0527], ["P", "1a", 0.1227, 0.2149, 0.6655], ["P", "1a", 0.5457, 0.1156, 0.1637], ["P", "1a", 0.6059, 0.7147, 0.5437], ["O", "1a", 0.0257, 0.7579, 0.9312], ["O", "1a", 0.0391, 0.165, 0.4834], ["O", "1a", 0.1308, 0.0575, 0.7856], ["O", "1a", 0.1401, 0.6506, 0.2327], ["O", "1a", 0.2663, 0.4619, 0.016], ["O", "1a", 0.2791, 0.0259, 0.1737], ["O", "1a", 0.387, 0.8555, 0.5037], ["O", "1a", 0.3962, 0.2974, 0.6572], ["O", "1a", 0.5304, 0.2706, 0.2835], ["O", "1a", 0.5429, 0.6357, 0.7236], ["O", "1a", 0.614, 0.1818, 0.9811], ["O", "1a", 0.6216, 0.5646, 0.4178], ["O", "1a", 0.7666, 0.5174, 0.0617], ["O", "1a", 0.7693, 0.9815, 0.2182], ["O", "1a", 0.8771, 0.7994, 0.5398], ["O", "1a", 0.9118, 0.358, 0.7149]]}}, "notes_on_the_results": {"notes": ["A second start reached a lower form with another magnetic state, so the kind of order isn't decided.", "Through their 5 O, Li1 and Li2 each share edges with 1 Li, 1 Co and 1 P, and corners with 1 Co and 3 P. Through its 5 O, Li3 shares edges with 2 Co and 1 P, and corners with 1 Co and 3 P. Through its 6 O, Co1 shares edges with 2 Li, and corners with 1 Li, 1 Co (Co–O–Co 127°) and 6 P. Through its 5 O, Co2 shares edges with 1 Li, 1 Co and 1 P, and corners with 1 Co (Co–O–Co 127°) and 3 P. Through its 6 O, Co3 shares edges with 1 Li and 1 Co, and corners with 2 Li and 6 P. Through its 4 O, P1 shares an edge with 1 Co, and corners with 2 Li and 4 Co. Through its 4 O, P2 shares an edge with 1 Li, and corners with 3 Li and 3 Co. Through their 4 O, P3 and P4 each share an edge with 1 Li, and corners with 2 Li and 4 Co.", "Started from a learned potential's guess instead, DFT relaxes the crystal into another form, with space group P1 and 11.50 Å³ per atom, which is 4 meV per atom lower. That form is antiferromagnetic, with moments of up to 2.99 μB within atomic spheres.", "Neighbours in that form: Li1, Li2 and Li3 have 5 O (4 at 1.85 to 2.07 and 1 at 2.29 to 2.33 Å). Co1 has 6 O at 1.85 to 2.31 Å [CoO₆ octahedron, uneven bonds, angles 85 to 96°]. Co2 has 5 O at 1.87 to 2.16 Å [distorted CoO₅ trigonal bipyramid]. Co3 has 6 O (5 at 1.81 to 2.10 and 1 at 2.36 Å) [CoO₆ octahedron, uneven bonds, angles 76 to 100°]. P1, P2, P3 and P4 have 4 O at 1.48 to 1.58 Å. O1 and O3 have 1 P at 1.48 to 1.49 Å and 2 Li at 1.85 to 1.91 Å. O2, O6, O8, O9, O10, O12 and O15 have 1 P at 1.52 to 1.56 Å, 1 Li at 1.90 to 2.07 Å and 1 Co at 1.87 to 2.09 Å. O4 and O13 have 1 P at 1.55 to 1.58 Å and 2 Co (1 at 1.87 to 1.94 and 1 at 2.31 to 2.36 Å). O5 has 1 P at 1.56 Å and 2 Co at 1.96 and 2.16 Å. O7, O14 and O16 have 1 P at 1.55 to 1.58 Å, 1 Co at 1.81 to 1.87 Å (P–O–Co 148 to 155°) and 1 Li at 2.29 to 2.33 Å. O11 has 1 P at 1.53 Å, 1 Li at 2.05 Å and 1 Co at 2.10 Å. The shortest Li–Li distance is 2.67 Å, Li–Co 2.78 Å and Co–Co 3.16 Å.", "The other values and the later notes are of the crystal, and not of that form.", "Another structure of this formula, one from the Materials Project in space group P2_1, lies 7 meV per atom below the crystal. That structure has a formation energy of −2.139 eV per atom and 11.5 Å³ per atom, and is listed with 52 atoms in its primitive cell. On its own mesh of k-points, that structure's gap is 1.5 eV in r²SCAN+U (a full calculation may find another magnetic order, and a gap that differs by about 1 eV).", "Occupations of the d shells' natural orbitals, out of 1 for each spin, with U = 2.3 eV on Co: Co1, majority 1.00 × 3, 0.99 × 2 and minority 1.00, 0.34, 0.20, 0.17, 0.12; Co2, majority 1.00 × 2, 0.99 × 2, 0.56 and minority 1.00, 0.99, 0.28, 0.15, 0.13; Co3, majority 1.00 × 3, 0.99 × 2 and minority 1.00, 0.35, 0.22, 0.17, 0.11.", "The electrons with a U may settle in several states, and this is the lowest that a search found in this cell.", "The band gap runs from the top of the valence bands at the zone-boundary point k = (0, 0.5, 0.5) in the minority spin to the bottom of the conduction bands at the zone-boundary point k = (0.5, 0, 0.5) in the other. The least direct gap within one spin lies at the zone-boundary point k = (0, 0, 0.5). Here k is in the reciprocal axes of the conventional cell."]}, "run_times": {"relaxation_and_ground_state": ["The learned potential PET-OMat, first guess at the structure, which DFT may not use (26 atoms): 19 s on 4 vCPUs (AMD EPYC).", "r²SCAN+U single point, 92 runs: from 11 s (52 atoms, 12 k-points, spin-polarised, light settings) to 3.6 min (52 atoms, 72 k-points, spin-polarised) on 16 vCPUs, summing to 64 min.", "r²SCAN+U single point, 2 runs (26 atoms, 36 k-points, light settings): 20 s each on 4 vCPUs (Intel Xeon).", "r²SCAN+U search for the lowest filling of the orbitals, 3 runs (26 atoms, 8 k-points, spin-polarised, light settings): 44 s to 5.8 min each on 4 vCPUs, summing to 9.4 min.", "r²SCAN+U search for the lowest filling of the orbitals (52 atoms, 8 k-points, spin-polarised, light settings): 36 s on 16 vCPUs (Intel Xeon).", "r²SCAN+U relaxation, 10 runs: from 14 s (26 atoms, 36 k-points, 7 steps) to 91 s (52 atoms, 18 k-points, spin-polarised, 7 steps) on 16 vCPUs, summing to 9.1 min.", "r²SCAN+U single point with band energies, 2 runs (26 atoms, 144 k-points, spin-polarised): 74 s (bands at 36 k-points) and 2.8 min (bands at 130 k-points) on 16 vCPUs (Intel Xeon).", "Together these used 21 vCPU-hours."]}}